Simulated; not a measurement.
{"formula": "Ca3NiZn3", "space_group": "C2/m", "property": "relaxed structure and formation energy", "method": {"name": "r²SCAN", "program": "dft", "known_error": "On alloys and other crystals with few anions or none in our tests, it missed measured formation enthalpies by 0.05 eV per atom and volumes by 1.5% on average. Its competing phases and elements may have used any of our builds. Put on one zero, their energies agreed within 0.13 meV per atom in nine of ten, but about one magnetic run in fifty ended in another state."}, "notes": ["A learned potential took the relaxation's first steps, and DFT finished it. No distortion of lower symmetry was looked for, except any that an order of spins or orbitals brings, so the crystal may be unstable against one.", "The hull is built from a list of measured and predicted phases of these elements, in the same method. Most of those were relaxed by a learned potential and then loosely by DFT, which in a few left the potential's cell as it was.", "In our tests the cohesive energies of 22 transition metals missed by 0.4 eV per atom on average, and a compound carries its elements' errors in proportion.", "The states at the Fermi level are averaged over about 0.1 eV.", "A label such as Ca1 counts that element's sites, in the structure's order.", "The formation energy is relative to fcc Ca, ferromagnetic fcc Ni and hcp Zn.", "Our list of phases has no other structure of this formula, so none was compared."], "values": {"formation_energy_eV_per_atom": -0.237, "energy_above_hull_meV_per_atom": 11, "cohesive_energy_eV_per_atom": 2.43, "band_gap_eV": 0.0, "states_at_fermi_level_per_eV_per_atom": 0.6, "unenhanced_sommerfeld_coefficient_mJ_per_K2_per_mol_of_atoms": 1.42, "density_g_per_cm3": 3.89, "volume_Å3_per_atom": 22.9, "magnetic_order": "none", "dimensions_of_bonding": 3, "is_polar": false, "nearest_neighbours_Å": {"Ni–Zn": 2.43, "Zn–Zn": 2.58, "Ca–Zn": 2.99, "Ca–Ni": 3.04}, "neighbours": {"Ca1": "3 Ni (2 at 3.06 and 1 at 3.18 Å), 7 Zn at 3.09 to 3.43 Å and 4 Ca (1 at 3.49, 2 at 3.72 and 1 at 3.79 Å) [1 more Ni at 3.71 Å]", "Ca2": "7 Zn at 3.05 to 3.24 Å and 6 Ca at 3.81 to 3.96 Å", "Ca3": "6 Zn at 2.99 to 3.27 Å, 2 Ni at 3.04 Å and 5 Ca (2 at 3.72, 1 at 3.79 and 2 at 3.81 Å)", "Ni": "4 Zn (2 at 2.43, 1 at 2.44 and 1 at 2.47 Å) and 5 Ca (2 at 3.04, 2 at 3.06 and 1 at 3.18 Å)", "Zn1": "3 Ni (2 at 2.43 and 1 at 2.47 Å), 2 Zn at 2.93 Å and 6 Ca at 3.09 to 3.43 Å", "Zn2": "2 Zn at 2.58 and 2.64 Å (120° apart) and 7 Ca at 3.05 to 3.26 Å", "Zn3": "1 Ni at 2.44 Å, 1 Zn at 2.58 Å (Ni–Zn–Zn 121°) and 7 Ca at 2.99 to 3.27 Å"}, "shortest_distances_of_other_pairs_Å": {"Ni–Ni": 3.93}, "lowest_mixture_of_other_formulas": [{"formula": "Ca3NiZn2", "space_group": "Pnma", "share_of_atoms": 0.569, "formation_energy_eV_per_atom": -0.213, "structure_is_from": "Alexandria"}, {"formula": "Ca21Ni2Zn36", "space_group": "Fd-3m", "share_of_atoms": 0.298, "formation_energy_eV_per_atom": -0.302, "structure_is_from": "the Materials Project"}, {"formula": "Ca2Ni2Zn3", "space_group": "C2/m", "share_of_atoms": 0.133, "formation_energy_eV_per_atom": -0.274, "structure_is_from": "OQMD"}], "energy_above_that_mixture_meV_per_atom": 11}, "structure": {"cell": {"a": 10.875, "b": 4.126, "c": 14.952, "beta": 107.12}, "sites": [["Ca", "4i", 0.0191, 0, 0.3882], ["Ca", "4i", 0.111, 0, 0.9202], ["Ca", "4i", 0.2502, 0, 0.2416], ["Ni", "4i", 0.2752, 0, 0.6157], ["Zn", "4i", 0.3164, 0, 0.462], ["Zn", "4i", 0.4043, 0, 0.9214], ["Zn", "4i", 0.4503, 0, 0.7616]], "relaxed_in": "r²SCAN", "before_relaxation": {"source": "a calculated one from the Alexandria database", "space_group": "C2/m", "cell": {"a": 11.014, "b": 4.071, "c": 15.227, "beta": 106.45}, "sites": [["Ca", "4i", 0.0164, 0, 0.3877], ["Ca", "4i", 0.1129, 0, 0.9204], ["Ca", "4i", 0.2476, 0, 0.242], ["Ni", "4i", 0.2801, 0, 0.6196], ["Zn", "4i", 0.3182, 0, 0.4629], ["Zn", "4i", 0.402, 0, 0.9214], ["Zn", "4i", 0.4585, 0, 0.7631]]}}, "notes_on_the_results": {"notes": ["The relaxed crystal is itself among the listed phases, one from Alexandria.", "No lower state came from starting with parallel spins."]}, "run_times": {"relaxation_and_ground_state": ["The learned potential PET-OMat, first guess at the structure, which DFT may not use (14 atoms): 9 s on 4 vCPUs (Intel Xeon).", "r²SCAN single point, 2 runs (14 atoms): 17 s (120 k-points, light settings) and 61 s (36 k-points, spin-polarised) on 4 vCPUs (AMD EPYC).", "r²SCAN single point, 3 runs (14 atoms): from 15 s (120 k-points, spin-polarised, light settings) to 21 s (288 k-points) on 16 vCPUs (AMD EPYC), summing to 53 s.", "r²SCAN relaxation (14 atoms, 120 k-points, 5 steps): 17 s on 16 vCPUs (AMD EPYC).", "r²SCAN single point with band energies (14 atoms, 144 k-points, bands at 236 k-points): 32 s on 16 vCPUs (AMD EPYC).", "Together these used 33 vCPU-minutes."]}}